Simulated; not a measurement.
{"formula": "Y3TiGa12", "space_group": "P4/mmm", "property": "electric field gradients and quadrupole couplings", "method": {"name": "r²SCAN", "program": "dft", "known_error": "In our tests on 74 crystals, 83 quadrupole couplings of various elements lay typically 10% from the measured ones, and within 25% four times in five, though small ones can be far off."}, "notes": ["The gradients are for atoms at rest. Vzz is the tensor's principal value of largest size. A coupling is the size of eQVzz/h, for the isotope's tabulated quadrupole moment Q (Stone, IAEA, INDC(NDS)-0833, 2021). A site's number counts its element's sites in the structure's order."], "caution": "Some of these results are doubtful; see the notes after them.", "values": {"sites": {"Y1": {"Vzz_1e21_V_per_m2": 1.15, "asymmetry": 0.0}, "Y2": {"Vzz_1e21_V_per_m2": 1.76, "asymmetry": 0.0}, "Ti": {"Vzz_1e21_V_per_m2": -2.32, "asymmetry": 0.0, "isotope": "49Ti", "quadrupole_coupling_size_MHz": 13.8, "highest_NQR_line_MHz": 2.97}, "Ga1": {"Vzz_1e21_V_per_m2": 8.03, "asymmetry": 0.0, "Vzz_axis": "along c", "isotope": "69Ga", "quadrupole_coupling_size_MHz": 33.2, "highest_NQR_line_MHz": 16.6}, "Ga2": {"Vzz_1e21_V_per_m2": 5.26, "asymmetry": 0.0, "Vzz_axis": "along c", "isotope": "69Ga", "quadrupole_coupling_size_MHz": 21.8, "highest_NQR_line_MHz": 10.9}, "Ga3": {"Vzz_1e21_V_per_m2": 7.4, "asymmetry": 0.0, "Vzz_axis": "along c", "isotope": "69Ga", "quadrupole_coupling_size_MHz": 30.6, "highest_NQR_line_MHz": 15.3}, "Ga4": {"Vzz_1e21_V_per_m2": 6.67, "asymmetry": 0.09, "Vzz_axis": "at right angles to c", "isotope": "69Ga", "quadrupole_coupling_size_MHz": 27.6, "highest_NQR_line_MHz": 13.8}, "Ga5": {"Vzz_1e21_V_per_m2": 7.36, "asymmetry": 0.01, "Vzz_axis": "at right angles to c", "isotope": "69Ga", "quadrupole_coupling_size_MHz": 30.4, "highest_NQR_line_MHz": 15.2}}}, "structure": {"cell": {"a": 4.177, "c": 16.687}, "sites": [["Y", "1a", 0, 0, 0], ["Y", "2g", 0, 0, 0.2598], ["Ti", "1b", 0, 0, 0.5], ["Ga", "1c", 0.5, 0.5, 0], ["Ga", "1d", 0.5, 0.5, 0.5], ["Ga", "2h", 0.5, 0.5, 0.253], ["Ga", "4i", 0, 0.5, 0.1293], ["Ga", "4i", 0, 0.5, 0.3877]], "relaxed_in": "r²SCAN", "starting_structure": "a calculated one from the Alexandria database"}, "ground_state": {"method": "r²SCAN", "program": "dft", "energy_above_hull_meV_per_atom": 62, "magnetic_order": "none"}, "notes_on_the_results": {"notes": ["By Löwdin's projections, Ga1's p orbital along the axis of Vzz holds 0.54 electrons, and the two across it 0.72 each on average; Ga3's p orbital along the axis of Vzz holds 0.56 electrons, and the two across it 0.72 each on average; Ga5's p orbital along the axis of Vzz holds 0.57 electrons, and the two across it 0.75 each on average. These counts move charge from anions to cations, so they compare only between sites with like neighbours, and to about 0.03 electron. In our tests an imbalance of under 0.2 electron followed the gradient poorly.", "At Y1, Y2 and Ti, a coarser mesh of k-points may change the gradient by up to a quarter, or by 0.04 × 10²¹ V/m² where it is small."]}, "run_times": {"this_property": ["r²SCAN single point with electric field gradients (16 atoms, 676 k-points): 12 s on 16 vCPUs (AMD EPYC).", "r²SCAN single point with electric field gradients (16 atoms, 288 k-points): 42 s on 4 vCPUs (Intel Xeon).", "r²SCAN single point (16 atoms, 726 k-points): 25 s on 16 vCPUs (Intel Xeon).", "Together these used 13 vCPU-minutes."]}}